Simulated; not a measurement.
{"formula": "LuCo2", "space_group": "Fd-3m", "property": "optical response and colour of a metal", "method": {"name": "r²SCAN", "program": "our DFT code", "known_error": "In our tests on 21 metals, its reflectance near 633 nm missed the measured one by 4 percentage points in the median, but by 19 to 28 in copper, TiN and AuAl₂, and in an earlier test by 38 in VN."}, "notes": ["The spectrum is that of independent particles, without local fields or spin–orbit coupling. The free electrons' damping isn't calculated, but taken as 0.1 eV. The transitions between bands are smeared by 0.1 eV, and their lifetimes, which would smooth peaks and dips, are left out.", "A reflectance is a flat surface's at normal incidence, and the colour is that of its mirror reflection in daylight. They and ε are means over polarisations. The film is free-standing and has that mean ε, and the sunlight is AM1.5G. The sphere is far smaller than the wavelength, and a value for a range is a mean over photon energy. The dip is the lowest clear local minimum from 390 to 750 nm, and its place is only rough.", "These are the figures of the magnetic order that is given, and can change much with that order. The plasma energy and colour can be far off if the moments are false.", "The lowest plasmon is taken as the first energy at which ε₁ rises through zero with an ε₂ under 2, or under 5 if that zero is sharp. The strongest peak of energy loss can lie far higher. Over 8 eV ε₁ often grazes zero, so the plasmon can be many eV wide, and another zero could have counted. Its energy hasn't been tested against measurement.", "The remaining notes are on the crystal's structure and ground state.", "r²SCAN can give a metal moments that are too large, or that the real one lacks, and can choose the wrong order."], "structure": {"origin_choice": 2, "cell": {"a": 7.053}, "sites": [["Lu", "8a", 0.125, 0.125, 0.125], ["Co", "16d", 0.5, 0.5, 0.5]], "relaxed_in": "r²SCAN", "starting_structure": "a measured one from the Crystallography Open Database"}, "values": {"unscreened_plasma_energy_of_free_electrons_eV": 3.53, "lowest_plasmon_eV": 15.44, "interband_onset_eV": null, "reflectance_percent": {"450 nm": 58, "550 nm": 60, "633 nm": 57, "650 nm": 57}, "permittivity_at_633_nm": {"ε1": -0.51, "ε2": 24}, "dip_in_reflectance": {"wavelength_nm": 400, "reflectance_percent": 49}, "interband_ε2": {"0.5 eV": 29, "0.75 eV": 27, "1 eV": 57, "1.25 eV": 44, "1.5 eV": 36, "2 eV": 23, "3 eV": 12, "5 eV": 7.0}, "plasmonic_quality_−ε1/ε2_at_633_nm": 0.02, "colour_CIELAB": {"L*": 81, "a*": -5, "b*": 1, "C*": 5}, "sunlight_absorbed_by_an_opaque_piece_percent": 39, "daylight_through_a_10_nm_film_percent": 17, "absorption_of_a_small_sphere_in_water_um2_per_um3": {"400 to 700 nm": 15, "700 to 1350 nm": 3.7}, "mean_interband_ε2_from_800_to_2500_nm": 40}, "ground_state": {"method": "r²SCAN", "program": "our DFT code", "energy_above_hull_meV_per_atom": 0, "magnetic_order": "ferromagnetic"}, "repeats": [{"of": "a metal's optical spectrum", "report": ["Where the record gives no value, any figure that this repeat has for it isn't a value either.", "Optical spectrum by independent particles, in VASP with r²SCAN, on the structure that r²SCAN relaxed in our DFT code, without local fields or spin–orbit coupling. It takes from our DFT code what the highest bands add to ε₁. The free electrons' damping isn't calculated, but taken as 0.1 eV. VASP smears the transitions by 0.21 eV, against 0.1 in our DFT code, so more of the lowest ones' absorption can show at 0.5 eV.", "The free electrons' plasma energy is 3.54 eV. The mean ε₁ first rises through zero at 0.59 eV, but with an ε₂ of 39 that is too damped to count as a plasmon. The lowest zero that is sharp, or has little loss, is the plasmon at 15.44 eV.", "The transitions between bands give a mean ε₂ of 38 at 0.5 eV, 48 at 1 eV, 25 at 2 eV, 13 at 3 eV and 6.9 at 5 eV. Up to 8 eV, it has a peak of 50 at 1.1 eV. It is already over 1 at 0.3 eV, the lowest energy that is looked at, so no onset is given. A clear window, in which it stays under 1 just above the plasmon, is looked for only where the plasmon lies under 5 eV.", "At 633 nm (1.96 eV) the mean ε is −0.45 + 25i, so that −ε₁/ε₂ is 0.02, and a flat surface reflects 57%, as a mean over polarisations.", "It reflects 58% at 450 nm, 60% at 550 nm and 58% at 650 nm, with a dip to 57% at 620 nm. In daylight that is a lightness L* of 81, with a* = −3 (red is positive and green negative) and b* = 1 (yellow is positive and blue negative), for a chroma of 4.", "An opaque piece absorbs 39% of sunlight (AM1.5G), and a free film 10 nm thick would pass 17% of daylight.", "A sphere of it in water, far smaller than the wavelength, has a cross-section for absorption, in μm² for each μm³, of 14 from 400 to 700 nm and 3.8 from 700 to 1350 nm, as means over photon energy. It has no strong, clear peak between 0.5 and 5 eV, but rises to 74 by 5 eV. The sphere's plasmon needs ε₁ near −3.5 and a small ε₂.", "From 800 to 2500 nm the transitions between bands give a mean ε₂ of 41. Within that range their ε₂ is 38 at 0.5 eV, 35 at 0.75 eV, 48 at 1 eV, 46 at 1.25 eV and 35 at 1.5 eV.", "These values are from the mean of the spectra on several k-meshes, whose plasma energies are 3.5, 3.5 and 3.6 eV."]}], "notes_on_the_results": {"notes": ["The mean ε₁ first rises through zero at 0.61 eV, but with an ε₂ of 29 that is too damped to count as a plasmon. The lowest zero that is sharp, or has little loss, is the plasmon at 15.44 eV.", "Up to 8 eV, the mean ε₂ of the transitions between bands has a local peak of 58 at 1.1 eV. It is already over 1 at 0.3 eV, the lowest energy that is looked at, so no onset is given. A clear window, in which it stays under 1 just above the plasmon, is looked for only where the plasmon lies under 5 eV.", "The absorption of a small sphere of it in water has no strong, clear peak between 0.5 and 5 eV, but rises to 72 μm² per μm³ by 5 eV. The sphere's plasmon needs ε₁ near −3.5 and a small ε₂."]}, "run_times": {"this_property": ["Our DFT code, r²SCAN single point with independent-particle optics (6 atoms, 1,024 k-points, 58 empty bands, spin-polarised): 7.8 min on 4 vCPUs (AMD EPYC)."]}}